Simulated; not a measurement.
{"series": "Permittivity and gap: rutile TiO₂ with 1 Mg for Ti and 1 O vacancy in 8 formula units, in the lowest arrangement found, as a (110) film clamped to the lattice of an electrode", "what_changes": "the electrode", "about": "These values are gathered from the members' own records, and the series may have further members that aren't given here. A pair of members is compared in the methods that have both. The methods disagree on it if two put it in opposite orders, each by more than any stated margin, and it's otherwise too close to tell if one is within that margin. Signs are counted likewise. A percentage is null where the mean size is within the margin. Agreement between methods doesn't show that they're right.", "quantities": [{"quantity": "1000 over the static permittivity normal to the film", "methods_and_checks": ["DFT in VASP at 0 K, in small ordered cells, from structures that the learned potential PET-MAD proposed. Each functional has its own relaxations. A ferroelectric cell's permittivity is that of one frozen domain. So a dopant or strain that makes it more polar can lower it here, and yet raise it at room temperature, by bringing the Curie point nearer. No such permittivity has a check against measurements. Of the checks against measurements that bear on such cells, r²SCAN+rVV10 passed 1 and missed 4, as the members' records say. It missed the check of changes with doping and alloying. A doped cell is one arrangement in one shape of cell, either of which can decide the sign of a change. Undoped rutile TiO₂ is much too soft here. Its permittivity in r²SCAN+rVV10 is about 270 along a and 440 along c, against a measured 90 and 167 at room temperature, and 115 and 251 at 4 K (Samara and Peercy). So it probably turns polar too readily with strain or dopants. In PBEsol even the stress-free crystal distorts, by its vibration at (½, ½, ¼), which the real one doesn't."], "members": [{"member": "IrO₂", "note": "By formal charges, its ions' shifts give a polarisation in µC/cm² of 30.8 in r²SCAN+rVV10, 33.7 in PBEsol and 30.9 in the LDA. Since the film keeps the shear of its dopants' order, lengths in its plane differ by up to 1.3% in r²SCAN+rVV10 from those of an unsheared film on that electrode, whose permittivity could differ by tens of percent. Its own record lists a doubt.", "r²SCAN+rVV10": 13.1, "PBEsol": 13.5, "LDA": 16.0}, {"member": "MoO₂", "note": "By formal charges, its ions' shifts give a polarisation in µC/cm² of 12.6 in r²SCAN+rVV10, 13.4 in PBEsol and 13.5 in the LDA. Since the film keeps the shear of its dopants' order, lengths in its plane differ by up to 1.3% in r²SCAN+rVV10 from those of an unsheared film on that electrode, whose permittivity could differ by tens of percent. Its own record lists a doubt.", "r²SCAN+rVV10": 26.1, "PBEsol": 25.4, "LDA": 25.1}, {"member": "RuO₂", "note": "By formal charges, its ions' shifts give a polarisation in µC/cm² of 21.4 in r²SCAN+rVV10, 22.9 in PBEsol and 21.1 in the LDA. Since the film keeps the shear of its dopants' order, lengths in its plane differ by up to 1.3% in r²SCAN+rVV10 from those of an unsheared film on that electrode, whose permittivity could differ by tens of percent. Its own record lists a doubt.", "r²SCAN+rVV10": 10.3, "PBEsol": 9.9, "LDA": 12.2}, {"member": "SnO₂", "note": "By formal charges, its ions' shifts give a polarisation in µC/cm² of 12.8 in r²SCAN+rVV10, 15.8 in PBEsol and 21.6 in the LDA. Since the film keeps the shear of its dopants' order, lengths in its plane differ by up to 1.3% in r²SCAN+rVV10 from those of an unsheared film on that electrode, whose permittivity could differ by tens of percent. Its own record lists a doubt.", "r²SCAN+rVV10": 30.5, "PBEsol": 30.3, "LDA": 31.8}], "agreement": {"margin": 0.5, "all methods": {"on_each_member's_sign": {"agree": 4, "disagree": 0}, "on_each_pair's_order": {"agree": 6, "disagree": 0}}, "PBEsol against r²SCAN+rVV10": {"on_each_member's_sign": {"agree": 4, "disagree": 0}, "on_each_pair's_order": {"agree": 6, "disagree": 0}, "mean_difference": -0.225, "mean_absolute_difference_as_percent_of_the_mean_size": 2.1, "mean_absolute_difference_in_changes_between_members_as_percent_of_their_mean_size": 4.8}, "LDA against r²SCAN+rVV10": {"on_each_member's_sign": {"agree": 4, "disagree": 0}, "on_each_pair's_order": {"agree": 6, "disagree": 0}, "mean_difference": 1.27, "mean_absolute_difference_as_percent_of_the_mean_size": 8.9, "mean_absolute_difference_in_changes_between_members_as_percent_of_their_mean_size": 16.7}}}, {"quantity": "1000 over the mean static permittivity", "methods_and_checks": ["DFT in VASP at 0 K, in small ordered cells, from structures that the learned potential PET-MAD proposed. Each functional has its own relaxations. A ferroelectric cell's permittivity is that of one frozen domain. So a dopant or strain that makes it more polar can lower it here, and yet raise it at room temperature, by bringing the Curie point nearer. No such permittivity has a check against measurements. Of the checks against measurements that bear on such cells, r²SCAN+rVV10 passed 1 and missed 4, as the members' records say. It missed the check of changes with doping and alloying. A doped cell is one arrangement in one shape of cell, either of which can decide the sign of a change. Undoped rutile TiO₂ is much too soft here. Its permittivity in r²SCAN+rVV10 is about 270 along a and 440 along c, against a measured 90 and 167 at room temperature, and 115 and 251 at 4 K (Samara and Peercy). So it probably turns polar too readily with strain or dopants. In PBEsol even the stress-free crystal distorts, by its vibration at (½, ½, ¼), which the real one doesn't."], "members": [{"member": "IrO₂", "note": "By formal charges, its ions' shifts give a polarisation in µC/cm² of 30.8 in r²SCAN+rVV10, 33.7 in PBEsol and 30.9 in the LDA. In PBEsol a direction is too flat to resolve, so the value may be as low as 0. Since the film keeps the shear of its dopants' order, lengths in its plane differ by up to 1.3% in r²SCAN+rVV10 from those of an unsheared film on that electrode, whose permittivity could differ by tens of percent. Its own record lists a doubt.", "r²SCAN+rVV10": 14.9, "PBEsol": 8.7, "LDA": 14.2}, {"member": "MoO₂", "note": "By formal charges, its ions' shifts give a polarisation in µC/cm² of 12.6 in r²SCAN+rVV10, 13.4 in PBEsol and 13.5 in the LDA. Since the film keeps the shear of its dopants' order, lengths in its plane differ by up to 1.3% in r²SCAN+rVV10 from those of an unsheared film on that electrode, whose permittivity could differ by tens of percent. Its own record lists a doubt.", "r²SCAN+rVV10": 23.7, "PBEsol": 21.9, "LDA": 21.6}, {"member": "RuO₂", "note": "By formal charges, its ions' shifts give a polarisation in µC/cm² of 21.4 in r²SCAN+rVV10, 22.9 in PBEsol and 21.1 in the LDA. Since the film keeps the shear of its dopants' order, lengths in its plane differ by up to 1.3% in r²SCAN+rVV10 from those of an unsheared film on that electrode, whose permittivity could differ by tens of percent. Its own record lists a doubt.", "r²SCAN+rVV10": 7.9, "PBEsol": 7.8, "LDA": 10.1}, {"member": "SnO₂", "note": "By formal charges, its ions' shifts give a polarisation in µC/cm² of 12.8 in r²SCAN+rVV10, 15.8 in PBEsol and 21.6 in the LDA. Since the film keeps the shear of its dopants' order, lengths in its plane differ by up to 1.3% in r²SCAN+rVV10 from those of an unsheared film on that electrode, whose permittivity could differ by tens of percent. Its own record lists a doubt.", "r²SCAN+rVV10": 27.8, "PBEsol": 26.4, "LDA": 26.4}], "agreement": {"margin": 0.4, "all methods": {"on_each_member's_sign": {"agree": 4, "disagree": 0}, "on_each_pair's_order": {"agree": 6, "disagree": 0}}, "PBEsol against r²SCAN+rVV10": {"on_each_member's_sign": {"agree": 4, "disagree": 0}, "on_each_pair's_order": {"agree": 6, "disagree": 0}, "mean_difference": -2.38, "mean_absolute_difference_as_percent_of_the_mean_size": 12.8, "mean_absolute_difference_in_changes_between_members_as_percent_of_their_mean_size": 27.3}, "LDA against r²SCAN+rVV10": {"on_each_member's_sign": {"agree": 4, "disagree": 0}, "on_each_pair's_order": {"agree": 6, "disagree": 0}, "mean_difference": -0.5, "mean_absolute_difference_as_percent_of_the_mean_size": 8.6, "mean_absolute_difference_in_changes_between_members_as_percent_of_their_mean_size": 19.9}}}, {"quantity": "the permittivity between fields of ±1 MV/cm normal to the film", "methods_and_checks": ["DFT in VASP at 0 K, in small ordered cells, from structures that the learned potential PET-MAD proposed. Each functional has its own relaxations. Of the checks against measurements that bear on such cells, r²SCAN+rVV10 passed none and missed 1, as the members' records say. A doped cell is one arrangement in one shape of cell, either of which can decide the sign of a change."], "members": [{"member": "IrO₂", "note": "Since the film keeps the shear of its dopants' order, lengths in its plane differ by up to 1.3% in r²SCAN+rVV10 from those of an unsheared film on that electrode, whose permittivity could differ by tens of percent. Its own record lists a doubt.", "r²SCAN+rVV10": 75.6, "PBEsol": 73.8, "LDA": 61.8}, {"member": "MoO₂", "note": "Since the film keeps the shear of its dopants' order, lengths in its plane differ by up to 1.3% in r²SCAN+rVV10 from those of an unsheared film on that electrode, whose permittivity could differ by tens of percent. Its own record lists a doubt.", "r²SCAN+rVV10": 38.4, "PBEsol": 39.6, "LDA": 39.7}, {"member": "RuO₂", "note": "Since the film keeps the shear of its dopants' order, lengths in its plane differ by up to 1.3% in r²SCAN+rVV10 from those of an unsheared film on that electrode, whose permittivity could differ by tens of percent. Its own record lists a doubt.", "r²SCAN+rVV10": 101.0, "PBEsol": 108.0, "LDA": 81.4}, {"member": "SnO₂", "note": "Since the film keeps the shear of its dopants' order, lengths in its plane differ by up to 1.3% in r²SCAN+rVV10 from those of an unsheared film on that electrode, whose permittivity could differ by tens of percent. Its own record lists a doubt.", "r²SCAN+rVV10": 32.7, "PBEsol": 32.9, "LDA": 31.4}], "agreement": {"margin": 2.4, "all methods": {"on_each_member's_sign": {"agree": 4, "disagree": 0}, "on_each_pair's_order": {"agree": 6, "disagree": 0}}, "PBEsol against r²SCAN+rVV10": {"on_each_member's_sign": {"agree": 4, "disagree": 0}, "on_each_pair's_order": {"agree": 6, "disagree": 0}, "mean_difference": 1.65, "mean_absolute_difference_as_percent_of_the_mean_size": 4.1, "mean_absolute_difference_in_changes_between_members_as_percent_of_their_mean_size": 11.3}, "LDA against r²SCAN+rVV10": {"on_each_member's_sign": {"agree": 4, "disagree": 0}, "on_each_pair's_order": {"agree": 6, "disagree": 0}, "mean_difference": -8.35, "mean_absolute_difference_as_percent_of_the_mean_size": 14.5, "mean_absolute_difference_in_changes_between_members_as_percent_of_their_mean_size": 31.1}}}, {"quantity": "the gap, in eV", "methods_and_checks": ["DFT in VASP at 0 K, in small ordered cells, from structures that the learned potential PET-MAD proposed. Each functional has its own relaxations, but for the hybrids and any G₀W₀, which are on the r²SCAN+rVV10 structures. Of the checks against measurements that bear on such cells, HSE06 passed 1 and missed none, as the members' records say. A doped cell is one arrangement in one shape of cell, either of which can decide the sign of a change."], "members": [{"member": "IrO₂", "note": "Since the film keeps the shear of its dopants' order, lengths in its plane differ by up to 1.3% in r²SCAN+rVV10 from those of an unsheared film on that electrode, whose permittivity could differ by tens of percent. Its own record lists a doubt.", "r²SCAN+rVV10": 2.6, "PBEsol": 2.24, "LDA": 2.22, "HSE06": 3.82, "dielectric-dependent hybrid": 3.68}, {"member": "MoO₂", "note": "Since the film keeps the shear of its dopants' order, lengths in its plane differ by up to 1.3% in r²SCAN+rVV10 from those of an unsheared film on that electrode, whose permittivity could differ by tens of percent. Its own record lists a doubt.", "r²SCAN+rVV10": 2.84, "PBEsol": 2.46, "LDA": 2.39, "HSE06": 4.04, "dielectric-dependent hybrid": 4.03}, {"member": "RuO₂", "note": "Since the film keeps the shear of its dopants' order, lengths in its plane differ by up to 1.3% in r²SCAN+rVV10 from those of an unsheared film on that electrode, whose permittivity could differ by tens of percent. Its own record lists a doubt.", "r²SCAN+rVV10": 2.52, "PBEsol": 2.17, "LDA": 2.15, "HSE06": 3.72, "dielectric-dependent hybrid": 3.57}, {"member": "SnO₂", "note": "Since the film keeps the shear of its dopants' order, lengths in its plane differ by up to 1.3% in r²SCAN+rVV10 from those of an unsheared film on that electrode, whose permittivity could differ by tens of percent. Its own record lists a doubt.", "r²SCAN+rVV10": 2.76, "PBEsol": 2.45, "LDA": 2.35, "HSE06": 3.97, "dielectric-dependent hybrid": 4.0}], "agreement": {"margin": 0.02, "all methods": {"on_each_member's_sign": {"agree": 4, "disagree": 0}, "on_each_pair's_order": {"agree": 5, "disagree": 0, "too_close_to_tell": 1}}, "PBEsol against r²SCAN+rVV10": {"on_each_member's_sign": {"agree": 4, "disagree": 0}, "on_each_pair's_order": {"agree": 5, "disagree": 0, "too_close_to_tell": 1}, "mean_difference": -0.35, "mean_absolute_difference_as_percent_of_the_mean_size": 13.1, "mean_absolute_difference_in_changes_between_members_as_percent_of_their_mean_size": 19.6}, "LDA against r²SCAN+rVV10": {"on_each_member's_sign": {"agree": 4, "disagree": 0}, "on_each_pair's_order": {"agree": 6, "disagree": 0}, "mean_difference": -0.402, "mean_absolute_difference_as_percent_of_the_mean_size": 15.0, "mean_absolute_difference_in_changes_between_members_as_percent_of_their_mean_size": 24.1}, "HSE06 against r²SCAN+rVV10": {"on_each_member's_sign": {"agree": 4, "disagree": 0}, "on_each_pair's_order": {"agree": 6, "disagree": 0}, "mean_difference": 1.21, "mean_absolute_difference_as_percent_of_the_mean_size": 45.1, "mean_absolute_difference_in_changes_between_members_as_percent_of_their_mean_size": 6.2}, "dielectric-dependent hybrid against r²SCAN+rVV10": {"on_each_member's_sign": {"agree": 4, "disagree": 0}, "on_each_pair's_order": {"agree": 6, "disagree": 0}, "mean_difference": 1.14, "mean_absolute_difference_as_percent_of_the_mean_size": 42.5, "mean_absolute_difference_in_changes_between_members_as_percent_of_their_mean_size": 60.7}}}]}